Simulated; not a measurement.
{"formula": "LaMg8Al4", "space_group": "I4/mmm", "property": "relaxed structure and formation energy", "method": {"name": "r²SCAN", "program": "dft", "known_error": "On alloys and other crystals with few anions or none in our tests, it missed measured formation enthalpies by 0.05 eV per atom and volumes by 1.5% on average. Its competing phases and elements may have used any of our builds. Put on one zero, their energies agreed within 0.13 meV per atom in nine of ten, but about one magnetic run in fifty ended in another state."}, "notes": ["A learned potential took the relaxation's first steps, and DFT finished it. No distortion of lower symmetry was looked for, except any that an order of spins or orbitals brings, so the crystal may be unstable against one.", "The hull is built from a list of measured and predicted phases of these elements, in the same method. Most of those were relaxed by a learned potential and then loosely by DFT, which in a few left the potential's cell as it was.", "The states at the Fermi level are averaged over about 0.1 eV.", "A label such as Mg1 counts that element's sites, in the structure's order.", "The formation energy is relative to double hcp La, hcp Mg and fcc Al.", "Our list of phases has no other structure of this formula, so none was compared.", "The relaxed crystal is itself among the listed phases, one from the Materials Project."], "values": {"formation_energy_eV_per_atom": -0.123, "energy_above_hull_meV_per_atom": 28, "cohesive_energy_eV_per_atom": 2.58, "band_gap_eV": 0.0, "states_at_fermi_level_per_eV_per_atom": 0.38, "unenhanced_sommerfeld_coefficient_mJ_per_K2_per_mol_of_atoms": 0.91, "density_g_per_cm3": 2.62, "volume_Å3_per_atom": 21.48, "magnetic_order": "none", "dimensions_of_bonding": 3, "is_polar": false, "nearest_neighbours_Å": {"Al–Al": 2.86, "Mg–Al": 2.87, "Mg–Mg": 2.95, "La–Mg": 3.47}, "neighbours": {"La": "12 Mg (4 at 3.47 and 8 at 3.56 Å) and 8 Al at 3.78 Å", "Mg1": "9 Mg at 2.95 to 3.54 Å, 4 Al at 3.02 Å and 1 La at 3.47 Å", "Mg2": "4 Al at 2.87 Å, 6 Mg (2 at 3.02, 2 at 3.15 and 2 at 3.17 Å) and 2 La at 3.56 Å [distorted icosahedron]", "Al": "2 Al at 2.86 Å, 8 Mg (4 at 2.87 and 4 at 3.02 Å) and 2 La at 3.78 Å [icosahedron]"}, "lowest_mixture_of_other_formulas": [{"formula": "Mg", "share_of_atoms": 0.5}, {"formula": "LaAl3", "space_group": "P6_3/mmc", "share_of_atoms": 0.308, "formation_energy_eV_per_atom": -0.481, "structure_is_from": "the Materials Project"}, {"formula": "Mg3Al2", "space_group": "P4_132", "share_of_atoms": 0.192, "formation_energy_eV_per_atom": -0.018, "structure_is_from": "OQMD"}], "energy_above_that_mixture_meV_per_atom": 28}, "structure": {"cell": {"a": 9.887, "c": 5.713}, "sites": [["La", "2a", 0, 0, 0], ["Mg", "8i", 0.3508, 0, 0], ["Mg", "8j", 0.2842, 0.5, 0], ["Al", "8f", 0.25, 0.25, 0.25]], "relaxed_in": "r²SCAN", "before_relaxation": {"source": "a calculated one from the Materials Project", "space_group": "I4/mmm", "cell": {"a": 9.856, "c": 5.833}, "sites": [["La", "2a", 0, 0, 0], ["Mg", "8i", 0.3483, 0, 0], ["Mg", "8j", 0.2842, 0.5, 0], ["Al", "8f", 0.25, 0.25, 0.25]]}}, "notes_on_the_results": {"notes": ["No moments survive from a start with parallel spins."]}, "run_times": {"relaxation_and_ground_state": ["The learned potential PET-MAD, first guess at the structure, which DFT may not use (13 atoms): 10 s on 4 vCPUs (AMD EPYC).", "r²SCAN single point, 4 runs (13 atoms): from 5 s (108 k-points, light settings) to 19 s (108 k-points, spin-polarised, light settings) on 4 vCPUs, summing to 46 s.", "r²SCAN relaxation, 2 runs (13 atoms): 13 s (160 k-points, 5 steps) and 14 s (320 k-points, 4 steps) on 4 vCPUs.", "r²SCAN single point with band energies (13 atoms, 160 k-points, bands at 84 k-points): 18 s on 4 vCPUs (AMD EPYC).", "Together these used 6.7 vCPU-minutes."]}}